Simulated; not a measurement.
{"formula": "HfTa5", "space_group": "Cmmm", "property": "optical response and colour of a metal", "method": {"name": "r²SCAN", "program": "dft", "known_error": "In our tests on 21 metals, its reflectance near 633 nm missed the measured one by 4 percentage points in the median, but by 19 to 28 in copper, TiN and AuAl₂, and in an earlier test by 38 in VN."}, "notes": ["The spectrum is that of independent particles, without local fields or spin–orbit coupling. The free electrons' damping isn't calculated, but taken as 0.1 eV. The transitions between bands are smeared by 0.1 eV, and their lifetimes, which would smooth peaks and dips, are left out.", "A reflectance is a flat surface's at normal incidence, and the colour is that of its mirror reflection in daylight. They and ε are means over polarisations. The film is free-standing and has that mean ε, and the sunlight is AM1.5G. The sphere is far smaller than the wavelength, and a value for a range is a mean over photon energy. The dip is the lowest clear local minimum from 390 to 750 nm, and its place is only rough.", "The lowest plasmon is taken as the first energy at which ε₁ rises through zero with an ε₂ under 2, or under 5 if that zero is sharp. The strongest peak of energy loss can lie far higher. Over 8 eV ε₁ often grazes zero, so the plasmon can be many eV wide, and another zero could have counted. Its energy hasn't been tested against measurement."], "values": {"unscreened_plasma_energy_of_free_electrons_eV": 6.38, "least_unscreened_plasma_energy_over_polarisations_eV": 5.54, "polarisation_of_plasmon_and_onset": "along c", "lowest_plasmon_eV": 20.54, "interband_onset_eV": null, "reflectance_percent": {"450 nm": 38, "550 nm": 39, "633 nm": 65, "650 nm": 69}, "permittivity_at_633_nm": {"ε1": -7.2, "ε2": 7.0}, "dip_in_reflectance": {"wavelength_nm": 500, "reflectance_percent": 35}, "interband_ε2": {"0.5 eV": 120, "0.75 eV": 60, "1 eV": 26, "1.25 eV": 15, "1.5 eV": 10, "2 eV": 6.4, "3 eV": 13, "5 eV": 14}, "plasmonic_quality_−ε1/ε2_at_633_nm": 1.0, "colour_CIELAB": {"L*": 72, "a*": 17, "b*": 7, "C*": 18}, "sunlight_absorbed_by_an_opaque_piece_percent": 32, "daylight_through_a_10_nm_film_percent": 48, "width_of_hyperbolic_range_eV": 0.0, "absorption_of_a_small_sphere_in_water_um2_per_um3": {"400 to 700 nm": 21, "700 to 1350 nm": 3.1}, "mean_interband_ε2_from_800_to_2500_nm": 38}, "structure": {"cell": {"a": 4.741, "b": 14.142, "c": 3.342}, "sites": [["Hf", "2a", 0, 0, 0], ["Ta", "2c", 0.5, 0, 0.5], ["Ta", "4i", 0, 0.3361, 0], ["Ta", "4j", 0, 0.1753, 0.5]], "relaxed_in": "r²SCAN", "starting_structure": "a calculated one from the Alexandria database"}, "ground_state": {"method": "r²SCAN", "program": "dft", "energy_above_hull_meV_per_atom": 79, "magnetic_order": "none"}, "notes_on_the_results": {"notes": ["The free electrons' plasma energy is 6.38 eV (5.5 along a, 6.0 along b and 7.4 along c). The plasmon is given for light polarised along c, where the crystal conducts best. That polarisation's ε₁ first rises through zero at 2.27 eV, but with an ε₂ of 8.3 that is too damped to count as a plasmon. The lowest zero that is sharp, or has little loss, is the plasmon at 20.54 eV.", "Up to 8 eV, the mean ε₂ of the transitions between bands has a local peak of 18 at 5.4 eV. For light polarised along c, the ε₂ of the transitions between bands is already over 1 at 0.3 eV, the lowest energy that is looked at, so no onset is given. A clear window, in which it stays under 1 just above the plasmon, is looked for only where the plasmon lies under 5 eV.", "At 633 nm, depending on the polarisation, it reflects 70% along a, 63% along b and 61% along c, a contrast of 10 points by the unrounded values.", "Between 0.5 and 5 eV, a small sphere of it in water absorbs with its most prominent peak at 2.12 eV, where its cross-section for each volume is 32 μm² per μm³ and ε is −4.3 + 6.1i for the polarisation that absorbs most. The sphere's plasmon needs ε₁ near −3.5 and a small ε₂.", "From 2.23 eV to 2.33 eV, ε₁ is negative for one polarisation and positive for another. But to count as hyperbolic it has to be larger in size than ε₂ in both, and no such range is 0.05 eV wide. Within that stretch it comes nearest at 2.28 eV, where ε is −0.91 + 6.5i along a, 0.97 + 8.1i along b and 0.16 + 8.4i along c."]}, "run_times": {"this_property": ["r²SCAN single point with independent-particle optics (6 atoms, 486 k-points, 113 bands, k·p interpolation between the k-points): 2.1 min on 4 vCPUs (AMD EPYC)."]}}